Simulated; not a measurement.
{"material": "amorphous Sb₂₉Ge₉Te₆₂", "family": "selector and phase-change alloys", "design": {"base": "Te", "second": "Sb", "second_percent": 29, "third": "Ge", "third_percent": 9, "fourth": null, "fourth_percent": 0}, "nominal_atomic_percent": {"Ge": 9.0, "Sb": 29.0, "Te": 62.0}, "method": "One cell of this glass, which learned potentials quenched from the melt and DFT then relaxed. One cell's values scatter about the glass's. The melts were cooled under a load, which was chosen to bring six trial glasses near their measured densities. So fast a quench leaves more disorder than a real glass has, and the composition may really crystallise or unmix. The cells were relaxed in r²SCAN+rVV10 at one k-point, without spin, first by VASP and then more tightly by our DFT code, which moved this cell's atoms by up to 0.10 Å. The density, the neighbours, the spectrum and HSE06's levels are our DFT code's, of the cells as it left them. The moduli, the formation energy and any dielectric constant are VASP's, of the cells as VASP had left them. A cell counts as relaxed if no force is over 0.15 eV/Å. A learned potential proposes how the ions follow a strain or a field, and directions in which it slides are pinned. That can leave one cell's modulus a fifth too high. The moduli are Voigt's averages, an upper bound. Neighbours are counted within 0.4 Å of the sum of their covalent radii but not across four-membered rings, and their means are over the atoms. The mean bond length averages each kind of bond's median. The formation energy is from the elements' crystals and molecules, whose runs had their own cutoff and k-meshes, with no correction. The electrons' responses are plain r²SCAN's. The spectrum is our DFT code's, of independent electrons on a 2×2×2 mesh, with the empty bands raised by HSE06's shift. Tauc's line is fitted where α is 100,000 to 400,000 per cm. The index is at 1550 nm, from that spectrum alone. The index leaves out the defects' absorption, below the Tauc gap or under 0.25 eV in r²SCAN. From that cut up to the foot of the range of Tauc's fit, or to 0.2 eV above the cut if that is higher, ε₂ is capped by a curve of Tauc's form, (1 − cut/E)², which is scaled to meet the spectrum there, so that ε₂ falls to zero with no step. That shape is a choice. The cut, and the share of ε₂ that the cap keeps, are the whole glass's. A nearly gapless cell's index can be a fifth from the others'. In plain r²SCAN this cell's gap is 0.25 eV at Γ, but 0.05 eV on the spectrum's mesh, so a gap at Γ overstates its band gap.", "check_against_measurements": {"summary": "Against measurements on chalcogenide films and glasses, this method's mean error, and its root-mean-square error in a change, were: density 3% low and 4% (32 cases, and 1 with no value); Young's modulus 14% low and 20% (32 cases); index 7% high and 11% (18 cases); dielectric constant κ 4% high and 24% (8 cases, and 2 with no value); Tauc gap 22% low and 29% (27 cases). Over amorphous materials of all sorts, they were 1% high and 2% for 50 bond lengths, and 1% high and 13% for 53 coordination numbers. Between like materials the Tauc gap did no better than predicting no change. There were too few cases to judge dielectric constant κ. No formation energy or thermal conductivity was compared. The check didn't have the cap on the spectrum, or our DFT code's relaxation, spectra and levels, so the errors with those are untested.", "properties": {"density": {"bar": "met", "least_change_taken_as_resolved": "10%"}, "Young's modulus": {"bar": "missed, with an error in a change of 20%, against a bar of 13% and 44% for predicting no change", "least_change_taken_as_resolved": "22%"}, "refractive index": {"bar": "missed, with an error in a change of 11%, against a bar of 3.5% and 22% for predicting no change", "least_change_taken_as_resolved": "13%"}, "mean bond length": {"bar": "missed, with an error in a change of 2.7% among films, against a bar of 2% and 22% for predicting no change", "least_change_taken_as_resolved": "4%"}, "mean coordination number": {"bar": "missed, with an error in a change of 13% (15% among films), against a bar of 10% and 69% for predicting no change", "least_change_taken_as_resolved": "17%"}}, "failed": {"Tauc gap, between like materials": "an error in a change of 29%, against a bar of 9% and 24% for predicting no change"}}, "atoms_in_the_cell": {"Ge": 9, "Sb": 30, "Te": 64}, "density_g_per_cm3": 5.729, "youngs_modulus_gpa": null, "mean_coordination": 2.583, "mean_bond_length_angstrom": 2.826, "formation_energy_ev_per_atom": 0.034, "refractive_index": 4.895, "tauc_gap_ev": 0.628, "bulk_modulus_gpa": null, "shear_modulus_gpa": null, "hse06_gap_between_levels_at_gamma_ev": 0.346, "failures": ["It gave no response to a field. As VASP had left it, its gap in r²SCAN is under 0.25 eV, which is too narrow for a finite field."], "structure_from_the_learned_potential": {"cubic_cell_side_angstrom": 15.058, "positions_angstrom": {"Ge": [[10.455, 6.729, 6.887], [5.763, 10.879, 14.513], [9.471, 8.322, 3.697], [14.891, 9.266, 1.113], [10.286, 11.211, 2.152], [7.347, 4.757, 12.252], [4.134, 1.616, 13.377], [2.89, 14.711, 12.1], [10.629, 5.667, 12.548]], "Sb": [[13.597, 5.907, 3.506], [5.669, 8.984, 1.392], [13.984, 14.106, 1.735], [2.012, 11.324, 8.848], [10.039, 10.068, 13.357], [14.635, 2.361, 10.303], [0.385, 5.895, 14.212], [2.665, 7.116, 0.658], [4.87, 3.834, 3.989], [1.197, 2.642, 2.918], [3.038, 6.023, 11.23], [8.289, 2.811, 7.073], [2.201, 7.138, 7.045], [12.987, 9.323, 8.789], [5.192, 14.029, 8.356], [3.698, 2.869, 7.946], [8.55, 2.202, 14.535], [12.109, 2.533, 13.242], [5.712, 0.207, 1.826], [5.532, 9.578, 6.973], [8.576, 14.078, 6.444], [2.889, 11.412, 2.169], [11.959, 0.148, 7.966], [13.383, 12.135, 5.855], [7.83, 5.255, 1.557], [9.986, 0.421, 2.169], [9.239, 9.047, 7.719], [0.041, 2.423, 6.452], [13.407, 13.916, 13.942], [14.877, 13.235, 10.2]], "Te": [[11.792, 3.747, 4.063], [11.953, 11.174, 0.012], [14.695, 11.478, 2.55], [7.293, 12.076, 8.465], [12.638, 15.046, 10.8], [12.185, 7.976, 12.747], [5.952, 6.393, 3.313], [13.032, 7.558, 0.43], [7.822, 12.515, 11.364], [13.678, 10.767, 11.217], [1.405, 4.26, 8.806], [8.048, 12.149, 14.295], [8.772, 0.632, 8.851], [6.031, 0.061, 5.754], [6.462, 0.179, 14.14], [1.985, 0.362, 9.731], [7.868, 13.664, 2.696], [4.723, 7.173, 13.347], [5.582, 11.045, 3.29], [14.602, 7.028, 9.393], [9.199, 2.884, 11.835], [14.71, 1.434, 13.873], [9.495, 5.822, 4.551], [10.941, 4.485, 0.016], [5.617, 1.621, 11.102], [1.016, 12.918, 12.852], [8.118, 10.012, 5.154], [14.692, 14.329, 7.126], [0.992, 7.945, 3.051], [2.895, 1.548, 5.542], [13.283, 4.594, 11.738], [13.009, 6.973, 6.51], [7.281, 2.564, 2.859], [6.974, 7.441, 8.161], [10.596, 11.869, 11.24], [3.693, 8.585, 5.053], [1.661, 0.084, 1.267], [11.421, 13.367, 3.405], [11.368, 12.039, 7.769], [4.469, 5.382, 6.82], [4.709, 9.904, 12.315], [3.471, 12.465, 6.769], [13.583, 1.499, 4.18], [6.109, 4.109, 14.488], [3.565, 8.833, 9.056], [10.816, 7.889, 10.062], [14.41, 4.091, 1.26], [8.254, 7.108, 12.439], [4.136, 12.869, 0.069], [1.822, 9.611, 14.516], [2.142, 3.923, 12.86], [0.901, 7.936, 11.715], [11.788, 9.492, 3.665], [3.418, 3.871, 1.577], [4.419, 12.76, 11.133], [0.753, 4.859, 4.981], [0.308, 10.221, 6.818], [10.09, 1.337, 5.441], [12.779, 3.016, 8.144], [10.46, 14.866, 14.454], [5.756, 4.23, 10.232], [2.463, 13.845, 3.654], [9.716, 4.796, 8.557], [8.559, 8.314, 1.172]]}}, "structure_relaxed_by_dft": {"cubic_cell_side_angstrom": 15.347, "positions_angstrom": {"Ge": [[10.703, 6.817, 7.025], [5.619, 11.085, 14.695], [9.82, 8.351, 3.718], [15.105, 9.514, 0.963], [10.4, 11.253, 2.281], [7.582, 4.951, 12.482], [4.161, 1.575, 13.548], [2.966, 14.942, 12.296], [10.862, 5.903, 12.581]], "Sb": [[14.137, 5.971, 3.451], [5.568, 9.012, 1.119], [14.052, 14.287, 2.033], [2.056, 11.48, 8.722], [10.12, 10.245, 13.691], [15.269, 2.227, 10.804], [0.315, 5.966, 14.273], [2.941, 7.766, 0.438], [5.18, 3.783, 3.921], [1.353, 2.639, 2.939], [3.065, 6.16, 11.417], [8.613, 2.909, 7.261], [2.233, 7.02, 7.196], [13.37, 9.648, 9.028], [5.42, 14.253, 8.392], [3.667, 2.777, 8.149], [8.568, 2.439, 14.896], [12.365, 2.804, 13.533], [5.747, 0.221, 1.898], [5.541, 9.571, 7.085], [8.831, 14.552, 6.655], [2.774, 11.703, 2.074], [12.325, 0.105, 8.412], [13.742, 12.51, 6.01], [8.133, 5.516, 1.754], [9.925, 0.081, 2.213], [9.346, 9.095, 7.674], [0.042, 2.546, 6.573], [13.345, 14.251, 14.535], [15.116, 13.262, 10.647]], "Te": [[12.246, 3.914, 4.188], [11.972, 11.407, 0.067], [14.835, 11.623, 2.583], [7.437, 12.262, 8.58], [13.041, 15.121, 11.206], [12.324, 8.185, 13.005], [5.999, 6.453, 3.329], [13.271, 7.714, 0.382], [7.868, 12.669, 11.512], [13.925, 10.897, 11.627], [1.446, 4.203, 9.189], [7.99, 12.257, 14.509], [8.858, 0.719, 9.09], [6.249, 0.206, 5.932], [6.509, 0.33, 14.476], [1.959, 0.285, 9.911], [7.751, 13.68, 2.578], [4.78, 7.5, 13.397], [5.269, 10.834, 3.25], [14.786, 7.173, 9.474], [9.218, 2.924, 12.145], [14.718, 1.469, 14.43], [9.837, 5.915, 4.688], [11.139, 4.772, 15.198], [5.577, 1.733, 11.247], [0.969, 13.387, 13.231], [8.227, 9.944, 5.059], [14.939, 14.731, 7.37], [1.116, 8.379, 2.88], [2.675, 1.538, 5.737], [13.854, 4.863, 12.245], [13.225, 7.3, 6.695], [7.491, 2.419, 2.834], [7.105, 7.484, 8.22], [10.59, 11.913, 11.454], [3.631, 8.567, 5.227], [1.421, 0.042, 1.327], [11.413, 13.437, 3.516], [11.654, 12.262, 7.806], [4.48, 5.285, 7.052], [4.679, 10.281, 12.371], [3.632, 12.734, 6.796], [13.939, 1.644, 4.262], [6.474, 4.504, 14.856], [3.531, 8.98, 9.127], [11.098, 8.376, 10.219], [14.865, 4.2, 1.256], [8.475, 7.327, 12.573], [4.205, 13.198, 0.08], [1.661, 9.985, 14.534], [2.416, 4.177, 13.301], [0.861, 7.974, 11.838], [12.069, 9.637, 3.737], [3.732, 3.458, 1.555], [4.491, 13.061, 11.238], [0.985, 4.972, 4.994], [0.412, 10.509, 6.607], [10.458, 1.45, 5.677], [13.182, 2.853, 8.914], [10.532, 15.142, 14.739], [5.793, 4.413, 10.656], [2.486, 14.094, 3.633], [10.115, 4.865, 8.711], [9.11, 8.148, 1.182]]}}, "structure_as_vasp_had_left_it": {"cubic_cell_side_angstrom": 15.345, "positions_angstrom": {"Ge": [[10.702, 6.8, 7.034], [5.629, 11.055, 14.695], [9.811, 8.364, 3.737], [15.08, 9.531, 0.984], [10.417, 11.248, 2.267], [7.588, 4.964, 12.479], [4.191, 1.596, 13.562], [2.963, 14.954, 12.328], [10.858, 5.922, 12.579]], "Sb": [[14.108, 5.981, 3.432], [5.547, 8.95, 1.104], [14.07, 14.302, 2.022], [2.064, 11.487, 8.752], [10.14, 10.23, 13.691], [15.22, 2.235, 10.804], [0.312, 5.987, 14.269], [2.873, 7.739, 0.427], [5.198, 3.77, 3.927], [1.356, 2.653, 2.961], [3.052, 6.13, 11.394], [8.617, 2.863, 7.265], [2.208, 7.028, 7.182], [13.366, 9.645, 8.982], [5.415, 14.252, 8.408], [3.67, 2.794, 8.13], [8.568, 2.431, 14.896], [12.357, 2.804, 13.549], [5.757, 0.194, 1.9], [5.54, 9.574, 7.084], [8.836, 14.498, 6.659], [2.791, 11.679, 2.079], [12.283, 0.132, 8.386], [13.739, 12.534, 6.005], [8.147, 5.518, 1.754], [9.934, 0.086, 2.245], [9.347, 9.082, 7.704], [0.023, 2.535, 6.579], [13.386, 14.26, 14.501], [15.124, 13.3, 10.607]], "Te": [[12.218, 3.908, 4.163], [11.997, 11.422, 0.054], [14.85, 11.641, 2.609], [7.435, 12.252, 8.566], [13.029, 15.146, 11.202], [12.34, 8.195, 12.998], [6.005, 6.447, 3.338], [13.261, 7.708, 0.394], [7.866, 12.634, 11.516], [13.934, 10.908, 11.573], [1.425, 4.21, 9.164], [8.0, 12.247, 14.504], [8.909, 0.676, 9.106], [6.263, 0.234, 5.958], [6.532, 0.313, 14.47], [1.961, 0.314, 9.94], [7.765, 13.662, 2.6], [4.746, 7.482, 13.398], [5.303, 10.793, 3.239], [14.787, 7.177, 9.452], [9.24, 2.94, 12.135], [14.755, 1.48, 14.41], [9.827, 5.914, 4.687], [11.134, 4.797, 15.204], [5.607, 1.717, 11.25], [0.949, 13.373, 13.229], [8.241, 9.97, 5.091], [14.937, 14.748, 7.378], [1.098, 8.365, 2.892], [2.674, 1.533, 5.723], [13.818, 4.872, 12.231], [13.231, 7.26, 6.683], [7.521, 2.423, 2.808], [7.096, 7.46, 8.208], [10.6, 11.889, 11.434], [3.62, 8.59, 5.214], [1.437, 0.046, 1.328], [11.429, 13.42, 3.526], [11.63, 12.29, 7.793], [4.468, 5.293, 7.001], [4.655, 10.265, 12.373], [3.625, 12.735, 6.802], [13.928, 1.638, 4.24], [6.468, 4.512, 14.851], [3.525, 8.96, 9.125], [11.117, 8.336, 10.213], [14.876, 4.212, 1.249], [8.456, 7.355, 12.589], [4.228, 13.185, 0.091], [1.633, 9.998, 14.538], [2.376, 4.149, 13.278], [0.865, 7.98, 11.826], [12.076, 9.626, 3.738], [3.737, 3.466, 1.562], [4.479, 13.061, 11.254], [0.957, 4.974, 4.995], [0.397, 10.516, 6.646], [10.49, 1.414, 5.689], [13.157, 2.885, 8.875], [10.542, 15.161, 14.76], [5.792, 4.402, 10.652], [2.509, 14.083, 3.636], [10.085, 4.857, 8.725], [9.032, 8.211, 1.211]]}}, "notes_on_the_results": {"why_null": "Values of youngs_modulus_gpa, bulk_modulus_gpa and shear_modulus_gpa that aren't known to be sound are left out."}, "run_times": ["melt and quench on a learned NEP in LAMMPS, and an anneal on PET-MAD-S 1.6, 6 runs (97 to 103 atoms): 766 to 856 s each on 4 vCPUs (Intel Xeon).", "r²SCAN+rVV10 relaxation in our DFT code, 6 runs (97 to 103 atoms): 73 to 319 s each on 8 vCPUs (AMD EPYC, Intel Xeon).", "r²SCAN optical spectrum and HSE06 levels in our DFT code, 6 runs (97 to 103 atoms): 128 to 253 s each on 16 vCPUs (AMD EPYC, Intel Xeon)."]}